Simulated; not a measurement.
{"formula": "NbWMo2B4", "space_group": "Amm2", "property": "surface energy and work function", "of": {"face": "(1 0 2)", "terminations": ["Mo, with 2 B at 0.32 Å and W at 0.62 Å beneath it as cut", "Nb, with 2 B at 0.29 Å beneath it as cut"]}, "method": {"name": "r²SCAN on a slab", "program": "dft", "known_error": "In our r²SCAN tests, work functions were 0.2 eV too low on average and up to 0.7 (37 faces of 16 crystals), and five elements' mean surface energies within 21% of measurement; compounds' are untested."}, "notes": ["The surface stress is rough: in our test on one face of a metal, it went from 0.8 to 1.9 N/m with the mesh and the thickness.", "The slab's two sides differ, so its energy and stress are their means, and any pair of numbers is in the order of the terminations.", "The slab is bare and stoichiometric. A learned potential (PET-OMat) chose its cut and starting positions, from which r²SCAN relaxed it, with its middle held. A reconstruction may have been missed, and no other thickness was tried.", "The values leave out spin–orbit coupling."], "values": {"mean_surface_energy_J_per_m2": 3.33, "work_function_eV": [4.63, 4.22], "mean_tensile_surface_stress_averaged_over_directions_N_per_m": 3.6, "outer_atoms_move_out_from_slab_middle_A": [{"Mo": -0.13}, {"Nb": -0.03}]}, "structure": {"cell": {"a": 6.196, "b": 3.19, "c": 8.547}, "sites": [["Nb", "2a", 0, 0, 0], ["W", "2b", 0.5, 0, 0.0025], ["Mo", "4c", 0.2537, 0, 0.2912], ["B", "2a", 0, 0, 0.7054], ["B", "2b", 0.5, 0, 0.7072], ["B", "4c", 0.2524, 0, 0.5874]], "relaxed_in": "r²SCAN", "starting_structure": "a calculated one, made by putting other elements into a structure from the Materials Project or the Crystallography Open Database and relaxing it with the learned potential PET-OMat", "slab": {"atoms": 24, "thickness_A": 10.6, "surface_cell": {"a": 3.19, "b": 7.69, "gamma": 78.0}}}, "ground_state": {"method": "r²SCAN", "program": "dft", "energy_above_hull_meV_per_atom": 6, "magnetic_order": "none"}, "notes_on_the_results": {"notes": ["The cut breaks 20.8 Mo–B (2.32 to 2.53 Å), 16.7 Nb–B (2.36 to 2.37 Å), 12.5 W–Mo (2.85 to 2.90 Å), 8.3 Nb–Mo (2.94 Å), 4.2 B–B (1.86 Å), 4.2 Mo–Mo (3.05 Å), 4.2 Nb–W (3.10 Å) and 4.2 W–B (2.52 Å) bonds per nm², for the two new faces together.", "Another cut of this face gives 3.34 J/m², as the mean of its two sides."]}, "run_times": {"this_property": ["The learned potential PET-OMat, first guess at the structure, which DFT may not use (8 atoms): 9 s on 4 vCPUs (AMD EPYC).", "The learned potential PET-OMat, screening and relaxations of candidate slabs, 4 runs (at most 112 atoms): from 40 s (1 face) to 3.4 min (13 faces) on 16 vCPUs, summing to 5.7 min.", "r²SCAN relaxation in a fixed cell, 4 runs (24 atoms, cell with vacuum): from 21 s (72 k-points, 5 steps) to 44 s (144 k-points, 5 steps) on 16 vCPUs (AMD EPYC), summing to 2.4 min.", "r²SCAN single point, 7 runs: from 15 s (8 atoms, 2,448 k-points) to 55 s (24 atoms, 136 k-points, cell with vacuum) on 16 vCPUs (AMD EPYC), summing to 3.7 min.", "Together these used 3.1 vCPU-hours.", "These runs were for 4 cuts of its faces together."]}}